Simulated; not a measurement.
{"formula": "Ca2NiIr", "space_group": "R3m", "property": "plasma frequency and Fermi velocity", "method": {"name": "r²SCAN+rVV10", "program": "The DFT code and BoltzTraP2 26.3.1", "known_error": "In our tests on 28 metals, its plasma frequencies missed the measured ones by 13% in the median and were mostly too high, most of all in the magnets Fe and FeSn, at 1.7 and 2.6 times the measured."}, "notes": ["BoltzTraP2 interpolated the bands from 111 irreducible k-points. The sums over the Fermi surface are at 300 K, without spin–orbit coupling. The plasma frequency is Drude's, unscreened. All electrons are taken to have one mean free path λ, which isn't calculated. Correlations that make electrons heavier are left out.", "These are the figures of the magnetic order that is given, and can change much with that order."], "caution": "The crystal's structure or ground state is in some doubt; see the notes after the results.", "structure": {"cell": {"a": 4.081, "c": 22.028}, "sites": [["Ca", "3a", 0, 0, 0], ["Ca", "3a", 0, 0, 0.1667], ["Ni", "3a", 0, 0, 0.4165], ["Ir", "3a", 0, 0, 0.7502]], "relaxed_in": "r²SCAN+rVV10", "starting_structure": "a calculated one from the Alexandria database"}, "values": {"plasma_frequency_eV": 2.83, "rms_fermi_velocity_1e5_m_per_s": 2.92, "resistivity_times_mean_free_path_1e-16_ohm_m2": 21.6, "lowest_plasma_frequency_eV": 2.39, "highest_plasma_frequency_eV": 3.02, "resistivity_times_mean_free_path_along_best_axis_1e-16_ohm_m2": 16.7, "resistivity_times_mean_free_path_along_worst_axis_1e-16_ohm_m2": 53.2}, "ground_state": {"method": "r²SCAN+rVV10", "program": "dft", "energy_above_hull_meV_per_atom": 96, "magnetic_order": "antiferromagnetic", "kind_of_order_is_decided_in_this_method": false}, "notes_on_the_results": {"notes": ["The plasma frequency is 3.02 eV in the ab plane and 2.39 along c, with a root mean square of 2.83. On their own k-mesh, these sums have 0.95 states per eV and atom at the Fermi level.", "The resistivity times λ is 16.7 × 10⁻¹⁶ Ω m² in the ab plane and 53.2 along c, with a harmonic mean of 21.6.", "The remaining notes are on the crystal's structure and ground state.", "The magnetic order is undecided, since the lowest states are too close to rank with confidence. DFT often gives a metal weak moments that the real one lacks, so this one's may not be real."]}, "run_times": {"this_property": ["r²SCAN+rVV10 single point with band energies, 3 runs (8 atoms, 1,024 k-points, spin-polarised): from 28 s (bands at 49 k-points) to 94 s (bands at 320 k-points) on 16 vCPUs, summing to 3.0 min.", "BoltzTraP2, band interpolation and Boltzmann transport, 2 runs (8 atoms, 16 bands): 5 s (49 irreducible k-points) and 6 s (111 irreducible k-points) on 4 vCPUs (AMD EPYC).", "Together these used 48 vCPU-minutes."]}}